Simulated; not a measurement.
{"formula": "Sr2Cu2SeSF2", "space_group": "P4mm", "property": "relaxed structure and formation energy", "method": {"name": "r²SCAN", "program": "dft", "known_error": "On compounds other than oxides and halides in our tests, it missed measured formation enthalpies by 0.06 eV per atom and volumes by 1.6% on average. Its competing phases and elements may have used any of our builds. Put on one zero, their energies agreed within 0.13 meV per atom in nine of ten, but about one magnetic run in fifty ended in another state."}, "notes": ["A learned potential took the relaxation's first steps, and DFT finished it. No distortion of lower symmetry was looked for, except any that an order of spins or orbitals brings, so the crystal may be unstable against one.", "The hull is built from a list of measured and predicted phases of these elements, in the same method. Most of those were relaxed by a learned potential and then loosely by DFT, which in a few left the potential's cell as it was.", "In our tests the cohesive energies of 22 transition metals missed by 0.4 eV per atom on average, and a compound carries its elements' errors in proportion.", "A label such as Sr1 counts that element's sites, in the structure's order.", "Our list of phases has no other structure of this formula, so none was compared.", "r²SCAN puts Cu's and Ag's filled d levels too high, so such a compound's gap is typically 0.6 to 1.1 eV too narrow, and can close."], "structure": {"cell": {"a": 3.991, "c": 8.773}, "sites": [["Sr", "1a", 0, 0, 0], ["Sr", "1b", 0.5, 0.5, 0.3293], ["Cu", "2c", 0.5, 0, 0.6815], ["Se", "1a", 0, 0, 0.5036], ["S", "1b", 0.5, 0.5, 0.8316], ["F", "2c", 0.5, 0, 0.164]], "relaxed_in": "r²SCAN", "before_relaxation": {"source": "a calculated one from the Open Quantum Materials Database", "space_group": "P4mm", "cell": {"a": 3.978, "c": 8.687}, "sites": [["Sr", "1a", 0, 0, 0], ["Sr", "1b", 0.5, 0.5, 0.3348], ["Cu", "2c", 0.5, 0, 0.6829], ["Se", "1a", 0, 0, 0.5029], ["S", "1b", 0.5, 0.5, 0.8359], ["F", "2c", 0.5, 0, 0.1663]]}}, "values": {"formation_energy_eV_per_atom": -2.28, "energy_above_hull_meV_per_atom": 2, "cohesive_energy_eV_per_atom": 4.61, "band_gap_eV": 1.89, "gap_is_direct": true, "least_direct_gap_eV": 1.89, "density_g_per_cm3": 5.36, "volume_Å3_per_atom": 17.47, "magnetic_order": "none", "dimensions_of_bonding": 3, "is_polar": true, "nearest_neighbours_Å": {"Cu–S": 2.39, "Sr–F": 2.46, "Cu–Se": 2.53}, "neighbours": {"Sr1": "4 F at 2.46 Å and 4 S at 3.19 Å", "Sr2": "4 F at 2.47 Å and 4 Se at 3.21 Å [SrF₄Se₄ square antiprism]", "Cu": "2 S at 2.39 Å, 2 Se at 2.53 Å and 4 Cu at 2.82 Å [CuS₂Se₂ tetrahedron, angles 104 to 113°]", "Se": "4 Cu at 2.53 Å and 4 Sr at 3.21 Å", "S": "4 Cu at 2.39 Å and 4 Sr at 3.19 Å", "F": "4 Sr (2 at 2.46 and 2 at 2.47 Å)"}, "shortest_distances_of_other_pairs_Å": {"Sr–Cu": 3.43, "Sr–Sr": 3.99}, "lowest_mixture_of_other_formulas": [{"formula": "SrCuSF", "space_group": "P4/nmm", "share_of_atoms": 0.5, "formation_energy_eV_per_atom": -2.306, "structure_is_from": "the Materials Project"}, {"formula": "SrCuSeF", "space_group": "P4/nmm", "share_of_atoms": 0.5, "formation_energy_eV_per_atom": -2.258, "structure_is_from": "the Materials Project"}], "energy_above_that_mixture_meV_per_atom": 2}, "notes_on_the_results": {"notes": ["Through its 4 S and 4 F, Sr1 shares faces with 4 Sr, edges with 4 Sr and 4 Cu, and corners with 4 Sr and 8 Cu. Through its 4 Se and 4 F, Sr2 shares faces with 4 Sr, edges with 4 Sr and 4 Cu, and corners with 4 Sr and 8 Cu. Through its 2 Se and 2 S, Cu shares edges with 4 Sr and 4 Cu, and corners with 8 Sr and 4 Cu (Cu–Se/S–Cu 104 to 113°).", "The formation energy is relative to fcc Sr (ferromagnetic in r²SCAN, unlike the real metal; the moments lower that metal by about 8 meV per Sr atom), fcc Cu, trigonal Se, orthorhombic S₈ and F₂ molecules.", "No moments survive from a start with parallel spins.", "The band gap is direct, at Γ."]}, "run_times": {"relaxation_and_ground_state": ["The learned potential PET-MAD, first guess at the structure, which DFT may not use (8 atoms): 11 s on 4 vCPUs (AMD EPYC).", "r²SCAN single point, 2 runs (8 atoms): 14 s (64 k-points, spin-polarised) and 15 s (294 k-points) on 4 vCPUs (AMD EPYC).", "r²SCAN relaxation (8 atoms, 64 k-points, 5 steps): 14 s on 4 vCPUs (AMD EPYC).", "r²SCAN single point with band energies, 2 runs (8 atoms, 64 k-points): 10 s (bands at 3 k-points) and 15 s (bands at 63 k-points) on 4 vCPUs (AMD EPYC).", "Together these used 5.3 vCPU-minutes."]}}